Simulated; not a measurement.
{"formula": "CaRu2Ga3", "space_group": "P6/mmm", "property": "electric field gradients and quadrupole couplings", "method": {"name": "r²SCAN", "program": "dft", "known_error": "In our tests on 74 crystals, none a known magnet or with a U, 83 quadrupole couplings lay typically 10% from the measured ones, but small ones can be far off, and in four salts with nearly degenerate d orbitals Fe's Mössbauer splittings were mostly 1.6 to 3 times too large."}, "notes": ["The gradients are for atoms at rest. Vzz is the tensor's principal value of largest size. A coupling is the size of eQVzz/h, for the isotope's tabulated quadrupole moment Q (Stone, IAEA, INDC(NDS)-0833, 2021).", "The gradients are those of the magnetic state, whose order, uneven filling of the orbitals or slight distortion can give a site a gradient or an asymmetry that the structure's symmetry forbids. Where it makes a site's atoms differ, the largest is given. An NQR line leaves out the hyperfine field of that order, which would split it.", "The remaining notes are on the crystal's structure and ground state.", "r²SCAN can give a metal moments that are too large, or that the real one lacks, and can choose the wrong order."], "caution": "Some of these results are doubtful; see the notes after them.", "values": {"sites": {"Ca": {"Vzz_1e21_V_per_m2": 7.24, "asymmetry": 0.0, "isotope": "43Ca", "quadrupole_coupling_size_MHz": 7.14, "highest_NQR_line_MHz": 1.53}, "Ru": {"Vzz_1e21_V_per_m2": -1.37, "asymmetry": 0.0, "isotope": "101Ru", "quadrupole_coupling_size_MHz": 15.2, "highest_NQR_line_MHz": 4.56}, "Ga": {"Vzz_1e21_V_per_m2": -12.5, "asymmetry": 0.97, "isotope": "69Ga", "quadrupole_coupling_size_MHz": 51.5, "highest_NQR_line_MHz": 29.5}}}, "structure": {"cell": {"a": 5.465, "c": 4.026}, "sites": [["Ca", "1a", 0, 0, 0], ["Ru", "2c", "1/3", "2/3", 0], ["Ga", "3g", 0.5, 0, 0.5]], "relaxed_in": "r²SCAN", "starting_structure": "a calculated one from the Alexandria database"}, "ground_state": {"method": "r²SCAN", "program": "dft", "energy_above_hull_meV_per_atom": 50, "magnetic_order": "antiferromagnetic"}, "notes_on_the_results": {"notes": ["By Löwdin's projections, Ga's p orbital along the axis of Vzz holds 0.90 electrons, and the two across it 0.67 each on average. These counts move charge from anions to cations, so they compare only between sites with like neighbours, and to about 0.03 electron. In our tests such counts followed large changes of a gradient, but not always those of about 10%.", "At Ca and Ru, a coarser mesh of k-points may change the gradient by up to a quarter, or by 0.04 × 10²¹ V/m² where it is small.", "Where the asymmetry is near 1, Vzz's sign and axis say little.", "The remaining notes are on the crystal's structure and ground state.", "Another structure of this formula, one from OQMD in space group Cmcm, lies 29 meV per atom below the crystal.", "The ground state leaves out spin–orbit coupling, which is strong on Ru, and can change or remove the moments, and with them the order and any gap."]}, "run_times": {"this_property": ["r²SCAN single point with electric field gradients, 2 runs (12 atoms, spin-polarised): 10 s (1,152 k-points) and 15 s (486 k-points) on 16 vCPUs.", "r²SCAN single point (12 atoms, 486 k-points, spin-polarised): 14 s on 16 vCPUs (Intel Xeon).", "Together these used 10 vCPU-minutes."]}}